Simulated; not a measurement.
{"formula": "InP", "space_group": "F-43m", "property": "the elastic constants, and the bulk, shear and Young's moduli", "method": {"name": "small strains, starting from the crystal as relaxed in r²SCAN", "program": "VASP 6.6.1", "run_in": "r²SCAN", "as_run": ["VASP strained the relaxed crystal, in r²SCAN."], "in_general": "The cell is strained slightly along each independent direction, its atoms are relaxed, and the elastic constants are read from the stresses, in the ground state's own method and magnetic order. The moduli are Hill's means for a dense polycrystal at 0 K. They say how a perfect crystal gives at first, and nothing of when it yields or breaks. Our DFT code, VASP or ABINIT gives the forces and stresses, and our own scripts fit the constants to them. Outside our DFT code they also relax the atoms, and they correct VASP's stress for its cutoff."}, "notes": ["VASP strained the relaxed crystal, in r²SCAN."], "values": {"bulk_modulus_in_GPa": 67, "shear_modulus_in_GPa": 34, "Young's_modulus_in_GPa": 88}, "structure": {"cell": {"a": 5.906}, "sites": [["In", "4a", 0, 0, 0], ["P", "4c", 0.25, 0.25, 0.25]], "relaxed_in": "r²SCAN", "starting_structure": "a measured one from the Crystallography Open Database"}, "notes_on_the_results": {"notes": ["Elastic constants in GPa (atoms relaxed under strains of about 1%): C₁₁ = 97.0, C₁₂ = 52.4, C₄₄ = 45.6.", "A polycrystal, by Hill's mean: bulk modulus 67.3 GPa, shear modulus 34.2 GPa, Young's modulus 87.8 GPa, Poisson's ratio 0.28."]}, "run_times": {"this_calculation": ["The learned potential PET-OMat, finite-difference Hessian to precondition DFT's relaxation, 2 runs (2 atoms): 11 s each on 4 vCPUs (AMD EPYC).", "VASP, r²SCAN relaxation in a fixed cell for the elastic constants, 2 runs (2 atoms, 7×7×7 k-mesh, 2 steps): 46 to 52 s each on 4 vCPUs (AMD EPYC).", "Together these used 8.0 vCPU-minutes."]}}